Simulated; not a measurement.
{"formula": "C18H24Br4I2S8", "space_group": "C2/m", "property": "Bader charges", "method": {"name": "r²SCAN+rVV10, with Bader's analysis of the density", "program": "our DFT code", "known_error": "In our tests on over 100 crystals, our DFT code's and VASP's mean charges of an element differed by 0.01 e in the median, and by about 0.3 e at most, in perchlorates, where our DFT code's match a calculation with all the electrons."}, "notes": ["Sites are numbered by element in the order of the structure's list, and are given only where an element's atoms differ by 0.05 e or more.", "A Bader charge is not an oxidation state: in a salt it's usually smaller, and in an alloy it also counts how the atoms share the space.", "Our own script averages the atoms' charges, and gives any maximum of the density on a bond between two like atoms of a non-metal or metalloid to those atoms.", "The values leave out spin–orbit coupling."], "caution": "The crystal's structure or ground state is in some doubt; see the notes after the results.", "values": {"mean_charges_e": {"C": -0.13, "H": 0.03, "S": 0.39, "I": 0.15, "Br": -0.44}, "charges_of_unlike_sites_e": {"C1": -0.39, "C2": -0.34, "C3": -0.06, "C4": 0.03, "C5": -0.03, "H1": 0.0, "H2": 0.07, "H3": 0.02, "H4": 0.01, "H5": 0.03, "H6": 0.04, "S1": 0.5, "S2": 0.29}, "mean_basin_volumes_Å3": {"C": 9.2, "H": 6.8, "S": 23.3, "I": 43.0, "Br": 36.4}}, "structure": {"cell": {"a": 13.326, "b": 18.848, "c": 6.181, "beta": 98.16}, "sites": [["C", "4g", 0, 0.0373, 0], ["C", "8j", 0.0417, 0.1686, 0.0811], ["C", "8j", 0.0577, 0.3139, 0.0244], ["C", "8j", 0.112, 0.3226, 0.8245], ["C", "8j", 0.1056, 0.3992, 0.7437], ["H", "8j", 0.0275, 0.4176, 0.7017], ["H", "8j", 0.0799, 0.3582, 0.136], ["H", "8j", 0.0798, 0.2859, 0.6958], ["H", "8j", 0.144, 0.4347, 0.8691], ["H", "8j", 0.1429, 0.4046, 0.5984], ["H", "8j", 0.1915, 0.3078, 0.8686], ["S", "8j", 0.0863, 0.0861, 0.1683], ["S", "8j", 0.1066, 0.2403, 0.2032], ["I", "4i", 0.2103, 0, 0.6771], ["Br", "8j", 0.2011, 0.1434, 0.6662]], "relaxed_in": "r²SCAN+rVV10", "starting_structure": "a measured one from the Crystallography Open Database"}, "ground_state": {"method": "r²SCAN+rVV10", "program": "our DFT code", "energy_above_hull_meV_per_atom": 103, "magnetic_order": "none"}, "notes_on_the_results": {"notes": ["The basins leave out 3% of the cell, where the density is under 0.001 electrons per bohr³.", "The remaining notes are on the crystal's structure and ground state.", "In our tests on crystals of molecules, so narrow a gap in r²SCAN+rVV10 was typically 25 to 40% narrower than HSE06's, which may itself be too narrow."]}, "run_times": {"this_property": ["Our DFT code, r²SCAN+rVV10 single point with Bader charges (56 atoms, 54 k-points): 31 s on 16 vCPUs (AMD EPYC)."]}}